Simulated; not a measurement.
{"material": "V2H", "space_group": "C2/m (12)", "method": "Plane-wave PAW DFT in our DFT code, on a perfect, fully ordered crystal, which may really be disordered, or stable only at another pressure or temperature. The main method, r²SCAN, relaxed it at 0 K within its space group, and searched its primitive cell for a lower electronic or magnetic state. Its Fermi surface is in r²SCAN, PBEsol, LAK (the meta-GGA of Lebeda, Aschebrock and Kümmel) and HSE06, all from that structure and any moments, with no further search. Spin–orbit coupling is left out unless it's named. The interpolated bands were cut into sheets at a row of energies, for a thermal mean at 295 K, and Chambers's formula was summed over the electrons' semiclassical orbits on them, without magnetic breakdown. Except in any section on phonons, the scattering isn't calculated. Every state is assumed to have either the same mean free path λ or the same relaxation time, whose size then cancels from the weak-field Hall coefficient.", "definitions": "The Hall tensor R is that of E = (R B) × J, and is negative for electrons. Its mean is a third of its trace. The Hall density is 1/|eR|, from that mean, and counts the carriers only for a single round pocket. ρλ is the resistivity times an equal path, and its mean is that of the mean conductivity. The Hall mobility is the size of the mean R over the mean resistivity, so in an anisotropic metal it mixes directions. It's left out where the anisotropy is extreme, or puts it above the mobility for every choice of axes. The ballistic conductance is per area of the named plane. x lies along a, y in the plane of a and b, and z at right angles to both.", "tests": "Our tests, as shares of a Hall tensor's largest component (or of 0.5e-10 m³/C, if that is more), for assumed scattering: in the main method, finer meshes and sheets moved about 4,000 metals' tensors at 0 K by a median 0.3%, about one in 100 by over 10%, and the worst by 56%. Our own sum over the triangles stands in for the orbits where the usual sheets failed, where ρλ differs over tenfold between directions, or where the tensors at 0 and 295 K lie very far apart. In PBEsol, VASP with BoltzTraP2 repeated 131 cells of up to 8 atoms within a median 2.5% for equal paths and 5% for equal times, though a tenth were over about 20% off, and the worst 73%. The finer settings moved the mean transverse magnetoresistance at 100 T nm by a median 0.3% of itself and up to 20%, where it's over 0.001%. HSE06's k-mesh is twice as coarse as the others', and neither it nor the phonons' meshes were tested.", "lab_check": "Our Hall coefficients missed their lab check, which was fixed beforehand for equal paths. In 15 nonmagnetic compounds at room temperature, two of them silicides and none an aluminide, the main method's differed from the measured ones by a median 59%, with one sign wrong, and 5 of 14 elements' signs were wrong too. For equal times the compounds' differed by 57%, with no sign wrong. With the phonons' own scattering they differed by 39%, with no sign wrong, in the 14 that gave a value. Most of the measurements are of films or were read off figures, and three doubtful ones were left out. Other studies of three of our worst misses, which we looked for only afterwards, differ from those used by up to tenfold and lie nearer to ours, so these figures may overstate our errors up to twofold.", "doubts": ["Some of these results are doubtful; see the notes after them."], "with_the_phonons'_scattering": {"method": "The linearised Boltzmann equation was solved at 295 K, at each functional's own 0 K lattice and without spin–orbit coupling, with harmonic phonons and their couplings from density-functional perturbation theory. It leaves out thermal expansion, anharmonicity, defects and all other scattering. The mean free path is ρλ over the resistivity, averaged over three axes.", "by_method": {"PBEsol": {"Hall_coefficient_1e-10_m3_C": {"xx": 1.42, "xz": 0.18, "yy": 2.13, "zx": 0.193, "zz": 1.11, "mean": 1.55}, "resistivity_uohm_cm": {"xx": 21.5, "xz": -2.72, "yy": 15.5, "zx": -2.72, "zz": 22.3, "mean": 19.1}, "mean_free_path_nm": 3.6, "Hall_mobility_cm2_V_s": 8.2, "cell_lengths_A": [4.38, 2.918, 4.405]}, "RPBE": {"Hall_coefficient_1e-10_m3_C": {"xx": 1.86, "xz": 0.187, "yy": 2.46, "zx": 0.244, "zz": 1.17, "mean": 1.83}, "resistivity_uohm_cm": {"xx": 33.7, "xz": -4.4, "yy": 24.4, "zx": -4.4, "zz": 35.7, "mean": 30.1}, "mean_free_path_nm": 2.38, "Hall_mobility_cm2_V_s": 6.1, "cell_lengths_A": [4.47, 2.971, 4.487]}}, "no_result": {"r²SCAN": "Its harmonic phonons have imaginary modes, of up to 3.2i meV, beside which the scattering has no converged value."}, "the_resistivity's_lab_check": "This method missed its lab check. At room temperature the main method differed from the measured phonon-limited resistivities of 10 compounds by a factor of 1.6 on average (7 too low). Studies of one compound can differ by 70%. It differed from 16 less certain values, most of which include defects' resistance, by a factor of 1.9 on average (15 too low)."}, "Hall_coefficient_at_295_K_for_assumed_scattering_1e-10_m3_C": {"r²SCAN": {"equal_mean_free_paths": {"xx": 1.61, "xz": 0.133, "yy": 1.57, "zx": 0.152, "zz": 1.45, "mean": 1.54}, "equal_relaxation_times": {"xx": 1.19, "xz": 0.243, "yy": 2.11, "zx": 0.251, "zz": 1.2, "mean": 1.5}}, "PBEsol": {"equal_mean_free_paths": {"xx": 1.67, "xz": 0.191, "yy": 1.63, "zx": 0.208, "zz": 1.53, "mean": 1.61}, "equal_relaxation_times": {"xx": 1.27, "xz": 0.202, "yy": 2.08, "zx": 0.209, "zz": 1.25, "mean": 1.53}}, "LAK": {"equal_mean_free_paths": {"xx": 1.56, "xz": 0.109, "yy": 1.62, "zx": 0.13, "zz": 1.39, "mean": 1.52}, "equal_relaxation_times": {"xx": 1.12, "xz": 0.287, "yy": 2.17, "zx": 0.298, "zz": 1.14, "mean": 1.48}}, "HSE06": {"equal_mean_free_paths": {"xx": 1.5, "xz": 0.156, "yy": 1.49, "zx": 0.165, "zz": 1.39, "mean": 1.46}, "equal_relaxation_times": {"xx": 1.08, "xz": 0.272, "yy": 2.0, "zx": 0.287, "zz": 1.14, "mean": 1.41}}}, "its_mean_for_equal_paths": {"sign": "All 4 methods with a value have it positive, though they share that assumption.", "range_across_methods_1e-10_m3_C": 0.15, "as_percent_of_their_mean_size": 9.8}, "from_that_mean": {"r²SCAN": {"sign": "as of holes", "Hall_density_1e22_per_cm3": 4.05, "Hall_density_per_atom": 0.384, "Hall_mobility_for_each_nm_of_path_cm2_V_s": 2.22}, "PBEsol": {"sign": "as of holes", "Hall_density_1e22_per_cm3": 3.88, "Hall_density_per_atom": 0.369, "Hall_mobility_for_each_nm_of_path_cm2_V_s": 2.33}, "LAK": {"sign": "as of holes", "Hall_density_1e22_per_cm3": 4.1, "Hall_density_per_atom": 0.39, "Hall_mobility_for_each_nm_of_path_cm2_V_s": 2.16}, "HSE06": {"sign": "as of holes", "Hall_density_1e22_per_cm3": 4.28, "Hall_density_per_atom": 0.406, "Hall_mobility_for_each_nm_of_path_cm2_V_s": 2.05}}, "by_band_in_r²SCAN_for_equal_paths": {"about": "The bands near the Fermi level, upwards in energy, but for those with next to no part. Two that a screw axis sticks together on a face of the zone count as one.", "bands": [{"percent_of_the_conductivity": 0.5, "part_of_the_mean_Hall_coefficient_1e-10_m3_C": 0.095}, {"percent_of_the_conductivity": 20.0, "part_of_the_mean_Hall_coefficient_1e-10_m3_C": 0.686}, {"percent_of_the_conductivity": 79.5, "part_of_the_mean_Hall_coefficient_1e-10_m3_C": 0.761}]}, "magnetoresistance": {"about": "The rise of the resistivity in a field, in % and to no finer than 0.001, for equal paths. It depends only on the field times the path. A mean is over fields and currents along x, y and z. These values have no lab check.", "transverse_mean": {"r²SCAN": {"100 T nm": 0.6, "1000 T nm": 19.0}, "PBEsol": {"100 T nm": 0.66, "1000 T nm": 19.0}, "LAK": {"100 T nm": 0.59, "1000 T nm": 20.0}, "HSE06": {"100 T nm": 0.54, "1000 T nm": 19.0}}, "longitudinal_mean": {"r²SCAN": {"100 T nm": 0.32, "1000 T nm": 11.0}, "PBEsol": {"100 T nm": 0.35, "1000 T nm": 11.0}, "LAK": {"100 T nm": 0.31, "1000 T nm": 11.0}, "HSE06": {"100 T nm": 0.28, "1000 T nm": 10.0}}, "in_r²SCAN_at_100_T_nm": {"field along x": {"current along x": 0.46, "current along y": 0.37, "current along z": 0.64}, "field along y": {"current along x": 0.81, "current along y": 0.11, "current along z": 0.56}, "field along z": {"current along x": 0.85, "current along y": 0.41, "current along z": 0.4}}}, "Fermi_surface": {"r²SCAN": {"rho_lambda_1e-16_ohm_m2": {"xx": 8.22, "xz": -0.783, "yy": 5.44, "zx": -0.783, "zz": 8.04, "mean": 6.94}, "mean_speed_1e5_m_s": 4.53, "ballistic_conductance_1e15_S_m2": {"(001)": 0.989, "(100)": 0.98, "(010)": 1.29, "(110)": 1.18, "(101)": 1.08, "(011)": 1.17, "(111)": 1.12}}, "PBEsol": {"rho_lambda_1e-16_ohm_m2": {"xx": 8.19, "xz": -1.11, "yy": 5.35, "zx": -1.11, "zz": 8.25, "mean": 6.9}, "mean_speed_1e5_m_s": 4.4, "ballistic_conductance_1e15_S_m2": {"(001)": 0.983, "(100)": 0.996, "(010)": 1.31, "(110)": 1.2, "(101)": 1.11, "(011)": 1.19, "(111)": 1.14}}, "LAK": {"rho_lambda_1e-16_ohm_m2": {"xx": 8.47, "xz": -0.845, "yy": 5.45, "zx": -0.845, "zz": 8.21, "mean": 7.05}, "mean_speed_1e5_m_s": 4.5, "ballistic_conductance_1e15_S_m2": {"(001)": 0.974, "(100)": 0.96, "(010)": 1.28, "(110)": 1.17, "(101)": 1.06, "(011)": 1.16, "(111)": 1.11}}, "HSE06": {"rho_lambda_1e-16_ohm_m2": {"xx": 8.12, "xz": 0.0426, "yy": 5.94, "zx": 0.0426, "zz": 7.68, "mean": 7.11}, "mean_speed_1e5_m_s": 5.59, "ballistic_conductance_1e15_S_m2": {"(001)": 1.0, "(100)": 0.963, "(010)": 1.21, "(110)": 1.12, "(101)": 1.02, "(011)": 1.12, "(111)": 1.06}}}, "at_0_K": {"Hall_coefficient_1e-10_m3_C": {"r²SCAN": {"equal_mean_free_paths": {"xx": 1.58, "xz": 0.121, "yy": 1.49, "zx": 0.134, "zz": 1.47, "mean": 1.51}, "equal_relaxation_times": {"xx": 1.19, "xz": 0.243, "yy": 2.1, "zx": 0.25, "zz": 1.2, "mean": 1.5}}}, "largest_change_of_a_component_with_finer_meshes_and_sheets_in_r²SCAN": {"equal_mean_free_paths": {"1e-10_m3_C": 0.004, "percent_of_the_largest_component": 0.2}, "equal_relaxation_times": {"1e-10_m3_C": 0.004, "percent_of_the_largest_component": 0.2}}}, "copper_calculated_likewise": {"Hall_coefficient_at_295_K_1e-10_m3_C": {"with_the_phonons'_scattering": {"r²SCAN": -0.399, "PBEsol": -0.389, "RPBE": -0.477}, "equal_mean_free_paths": {"r²SCAN": -0.357, "PBEsol": -0.358, "LAK": -0.35, "HSE06": -0.375}, "equal_relaxation_times": {"r²SCAN": -0.452, "PBEsol": -0.453, "LAK": -0.444, "HSE06": -0.472}}, "transverse_magnetoresistance_at_100_T_nm_percent": {"r²SCAN": 0.027, "PBEsol": 0.027, "LAK": 0.027, "HSE06": 0.028}}, "structure_in_r²SCAN": {"conventional_cell": {"lengths_A": [4.4221, 2.9314, 4.4286], "angles_deg": [90.0, 97.2, 90.0]}, "primitive_vectors_A": [[2.2111, -1.4657, 0.0], [2.2111, 1.4657, 0.0], [-0.5552, 0.0, 4.3937]], "fractional_sites": [["V", 0.2699, 0.2699, 0.733], ["V", 0.7301, 0.7301, 0.267], ["H", 0.0, 0.0, 0.0]]}, "notes_on_the_results": {"doubts": ["In HSE06 the program warned of a possible lower state, with a gap or unpaired spins, though true metals can get that warning too. None was searched for.", "Its lattice has imaginary harmonic phonons at 295 K in r²SCAN, of up to 3.2i meV. Whether the real crystal keeps this structure wasn't calculated."]}, "run_times": ["r²SCAN relaxation of the crystal, with a search for lower electronic states, in our DFT code (3 atoms): 134 s on 32 vCPUs (AMD EPYC).", "r²SCAN Fermi sheets at 295 K, with their orbits in a magnetic field, in our DFT code (3 atoms): 269 s on 16 vCPUs (Intel Xeon).", "r²SCAN Fermi sheets at 0 K, with their orbits in a magnetic field, in our DFT code, 2 runs (3 atoms): 36 to 80 s each on 16 vCPUs (Intel Xeon).", "PBEsol Fermi sheets at 295 K, with their orbits in a magnetic field, in our DFT code (3 atoms): 139 s on 16 vCPUs (Intel Xeon).", "LAK Fermi sheets at 295 K, with their orbits in a magnetic field, in our DFT code (3 atoms): 94 s on 16 vCPUs (AMD EPYC).", "HSE06 Fermi sheets at 295 K, with their orbits in a magnetic field, in our DFT code (3 atoms): 110 s on 16 vCPUs (Intel Xeon).", "r²SCAN phonons and their Hall coefficient, in our DFT code (3 atoms): 1,354 s on 32 vCPUs (AMD EPYC 9755).", "PBEsol relaxation of the crystal, with a search for lower electronic states, in our DFT code (3 atoms): 108 s on 32 vCPUs (AMD EPYC 9755).", "PBEsol phonons and their Hall coefficient, in our DFT code (3 atoms): 546 s on 32 vCPUs (AMD EPYC).", "RPBE relaxation of the crystal, with a search for lower electronic states, in our DFT code (3 atoms): 111 s on 32 vCPUs (AMD EPYC 9755).", "RPBE phonons and their Hall coefficient, in our DFT code (3 atoms): 625 s on 32 vCPUs (AMD EPYC)."]}